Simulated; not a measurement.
{"formula": "Cs3KTl2Br6", "space_group": "C2/m", "property": "orbital make-up of the electronic states", "method": {"name": "r²SCAN+rVV10, with Löwdin's projections of the states", "program": "our DFT code", "known_error": "In our tests on 61 crystals, our DFT code and VASP agreed within 0.05 eV on a centre and 1 point on a share nine times in ten, but another choice of orbitals often changes a share by 10 to 60% of itself, and typically moves a centre by 0.1 eV, or by 0.3 for an early metal's d and 0.7 for a metal's p."}, "notes": ["Our DFT code projects the states on free atoms' orbitals, made orthogonal by Löwdin's method, and our own script averages over energy, so counts and shares are approximate.", "A shell's centre is the mean energy of the middle 80% of its filled states, over all its element's atoms, and its marks are the means around their 10% and 90% points. Its count includes its share of the bonds, so a formally empty shell has one too.", "Energies are from the valence-band top, and states are counted down to −17 eV. A shell may have gaps between its marks, so its centre is a mean and needn't be a level. Weight in a distant band can pull a mark far out, and the centre too.", "The shares of the highest filled and the lowest empty state are means over any states that are degenerate with them. Those within 0.3 eV can differ, since a flatter band nearby can outweigh that state.", "The rest of the states lies in shells that aren't named, such as most elements' outer s, or in no orbital, as between the atoms. Most metals' empty p shells aren't projected on, so their neighbours' counts and shares take in part of that weight.", "The empty d shell of Cs isn't projected on, so the other atoms' shares take in part of that weight.", "These states are calculated without spin–orbit coupling, which would split Br 4p, Cs 5p and Tl 6p.", "The remaining notes are on the crystal's structure and ground state.", "Without spin–orbit coupling, the gap in r²SCAN+rVV10 of a halide of Tl or Pb is typically about 10% too narrow.", "With spin–orbit coupling a gap in r²SCAN+rVV10 is usually too narrow, so it needn't be nearer the real one than the gap without."], "structure": {"cell": {"a": 8.433, "b": 14.591, "c": 8.456, "beta": 109.38}, "sites": [["Cs", "2a", 0, 0, 0], ["Cs", "4g", 0, 0.3306, 0], ["K", "2d", 0, 0.5, 0.5], ["Tl", "4h", 0, 0.1658, 0.5], ["Br", "4i", 0.2463, 0, 0.7266], ["Br", "8j", 0.2388, 0.3352, 0.7229]], "relaxed_in": "r²SCAN+rVV10", "starting_structure": "a calculated one from the Alexandria database"}, "values": {"filled_shells": {"Cs 5p": {"electrons_per_atom": 6.0, "centre_eV": -7.08, "lower_mark_eV": -7.2, "upper_mark_eV": -7.0}, "K 3p": {"electrons_per_atom": 6.0, "centre_eV": -12.16, "lower_mark_eV": -12.3, "upper_mark_eV": -12.1}, "Tl 6s": {"electrons_per_atom": 2.0, "centre_eV": -3.27, "lower_mark_eV": -4.1, "upper_mark_eV": -0.1}, "Tl 6p": {"electrons_per_atom": 0.8, "centre_eV": null, "lower_mark_eV": null, "upper_mark_eV": -1.3}, "Br 4p": {"electrons_per_atom": 5.6, "centre_eV": -1.18, "lower_mark_eV": -2.0, "upper_mark_eV": -0.6}}, "shares_within_0.3_eV_of_the_valence_band_top_percent": {"Br 4p": 72, "Tl 6s": 25, "the rest": 3}, "shares_within_0.3_eV_of_the_conduction_band_bottom_percent": {"Tl 6p": 61, "Br 4p": 6, "the rest": 33}, "shares_of_the_highest_filled_state_percent": {"Br 4p": 72, "Tl 6s": 26, "the rest": 2}, "shares_of_the_lowest_empty_state_percent": {"Tl 6p": 57, "Br 4p": 5, "the rest": 38}}, "ground_state": {"method": "r²SCAN+rVV10", "program": "our DFT code", "energy_above_hull_meV_per_atom": 41, "magnetic_order": "none"}, "notes_on_the_results": {"notes": ["Part of Tl 6p lies far down, among the s bands, which pull its lower mark down to −13.4 eV, and can pull its centre too, which comes out at −3.25 eV, so neither is given as a value.", "The highest energy at which Cs 5p holds most of the states is −6.95 eV, and the next band begins 2.85 eV above that. The highest energy at which K 3p holds most of the states is −12.10 eV, and the next band begins 2.35 eV above that."]}, "run_times": {"this_property": ["Our DFT code, r²SCAN+rVV10 single point with density of states (12 atoms, 4×4×4 k-mesh, 448-point k-mesh for the density of states): 39 s on 16 vCPUs (Intel Xeon)."]}}